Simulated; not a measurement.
{"formula": "Cs3In2H4", "space_group": "C2/c", "property": "relaxed structure and formation energy", "method": {"name": "r²SCAN+rVV10", "program": "dft"}, "notes": ["A learned potential took the relaxation's first steps, and DFT finished it. No distortion of lower symmetry was looked for, except any that an order of spins or orbitals brings, so the crystal may be unstable against one.", "The hull is built from a list of measured and predicted phases of these elements, in the same method. Most of those were relaxed by a learned potential and then loosely by DFT, which in a few left the potential's cell as it was.", "The states at the Fermi level are averaged over about 0.1 eV.", "The formation energy leaves out zero-point energy, which matters with so much hydrogen.", "A label such as Cs1 counts that element's sites, in the structure's order.", "The formation energy is relative to bcc Cs, fcc In and H₂ molecules.", "Our list of phases has no other structure of this formula, so none was compared."], "values": {"formation_energy_eV_per_atom": -0.21, "energy_above_hull_meV_per_atom": 72, "cohesive_energy_eV_per_atom": 2.1, "band_gap_eV": 0.0, "states_at_fermi_level_per_eV_per_atom": 0.18, "unenhanced_sommerfeld_coefficient_mJ_per_K2_per_mol_of_atoms": 0.43, "density_g_per_cm3": 3.86, "volume_Å3_per_atom": 30.2, "magnetic_order": "none", "dimensions_of_bonding": 3, "is_polar": false, "nearest_neighbours_Å": {"In–H": 1.87, "Cs–H": 2.88}, "neighbours": {"Cs1": "4 H (2 at 2.88 and 2 at 3.11 Å) [CsH₄, all to one side, with angles of 70, 83, 90 and 171°]", "Cs2": "5 H at 2.99 to 3.48 Å", "In": "2 H at 1.87 and 1.89 Å (94° apart) and 1 In at 2.95 Å", "H1": "1 In at 1.89 Å and 4 Cs at 3.11 to 3.48 Å", "H2": "1 In at 1.87 Å and 3 Cs (1 at 2.88, 1 at 2.99 and 1 at 3.01 Å)"}, "shortest_distances_of_other_pairs_Å": {"Cs–In": 3.86}, "lowest_mixture_of_other_formulas": [{"formula": "CsInH2", "space_group": "Cmcm", "share_of_atoms": 0.444, "formation_energy_eV_per_atom": -0.266, "structure_is_by_analogy": true}, {"formula": "CsInH", "space_group": "R-3m", "share_of_atoms": 0.333, "formation_energy_eV_per_atom": -0.292, "structure_is_from": "Alexandria"}, {"formula": "CsH", "space_group": "Pm-3m", "share_of_atoms": 0.222, "formation_energy_eV_per_atom": -0.3, "structure_is_from": "the Materials Project"}], "energy_above_that_mixture_meV_per_atom": 72}, "structure": {"cell": {"a": 14.636, "b": 7.005, "c": 11.335, "beta": 110.68}, "sites": [["Cs", "4e", 0, 0.231, 0.25], ["Cs", "8f", 0.1454, 0.3084, 0.6554], ["In", "8f", 0.1507, 0.1921, 0.9908], ["H", "8f", 0.0753, 0.4057, 0.9124], ["H", "8f", 0.1562, 0.2627, 0.1521]], "relaxed_in": "r²SCAN+rVV10", "before_relaxation": {"source": "a calculated one from the Alexandria database", "space_group": "C2/c", "cell": {"a": 14.771, "b": 7.126, "c": 11.425, "beta": 110.63}, "sites": [["Cs", "4e", 0, 0.2224, 0.25], ["Cs", "8f", 0.1441, 0.307, 0.6559], ["In", "8f", 0.1504, 0.1956, 0.9935], ["H", "8f", 0.0756, 0.4084, 0.9132], ["H", "8f", 0.1575, 0.2737, 0.1551]]}}, "notes_on_the_results": {"notes": ["The CsH in the mixture lies 7 meV per atom below a measured form, which is in space group Fm-3m (COD 9008622).", "Weak moments appear on a coarse mesh of k-points, but not on the finest.", "Its electrons could fill whole bands, but these overlap the next by at least 0.81 eV."], "on_the_method": {"known_error": "On compounds with a large volume per atom in our tests, it missed measured formation enthalpies by 0.06 eV per atom and volumes by 1.7% on average. Its competing phases and elements may have used any of our builds. Put on one zero, their energies agreed within 0.13 meV per atom in nine of ten, but about one magnetic run in fifty ended in another state."}}, "run_times": {"relaxation_and_ground_state": ["The learned potential PET-MAD, first guess at the structure, which DFT may not use (18 atoms): 9 s on 4 vCPUs (Intel Xeon).", "r²SCAN+rVV10 single point, 6 runs (18 atoms): from 7 s (72 k-points, spin-polarised, light settings) to 73 s (192 k-points, spin-polarised) on 16 vCPUs, summing to 2.4 min.", "r²SCAN+rVV10 relaxation (18 atoms, 72 k-points, spin-polarised, 6 steps): 45 s on 16 vCPUs (Intel Xeon).", "r²SCAN+rVV10 single point with band energies (18 atoms, 98 k-points, bands at 141 k-points): 36 s on 16 vCPUs (Intel Xeon).", "Together these used 60 vCPU-minutes."]}}